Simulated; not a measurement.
{"formula": "La2CrSbO7", "space_group": "Imma", "property": "dielectric response", "method": {"name": "r²SCAN+U (U = 1 eV on Cr) finite displacements for the vibrations and the Born charges, by forces and Berry phases, and HSE06 perturbation theory for the electronic permittivity, at 0 K, in its magnetic order", "program": "dft", "known_error": "In our tests of this method on magnetic insulators in which HSE06 gave a value, most of them with a U, the electronic permittivity was typically 5% from the measured one (12 crystals, whose mean errors reached 10%), and the static one typically 7% (15, many measured at room temperature, whose mean errors reached 21%)."}, "notes": ["Perturbation theory here doesn't take r²SCAN with spin, so the electronic permittivity is HSE06's, on the same structure.", "The indices and the reflectance, at normal incidence, hold well below the gap and above the vibrations, and the polarisability is by Clausius and Mossotti's relation. A single permittivity is a mean over directions, and the single index and the reflectance follow from the mean electronic permittivity. The principal indices are listed lowest first, and the birefringence is their spread.", "Tensors have x along a and y in the plane of a and b, and a Born tensor is that of the atom at its site's listed position, with a row for each direction of the field. An element's sites are numbered in the structure's order.", "The listed frequencies are harmonic, at Γ and transverse, with each degenerate set given once. Stability away from Γ wasn't calculated.", "The values leave out spin–orbit coupling.", "The remaining notes are on the crystal's structure and ground state.", "In our tests on oxides, the gap in r²SCAN with a U missed measured ones by 0.5 eV on average, and was about as often too wide as too narrow.", "r²SCAN+U can choose the wrong magnetic order, or give one to a crystal that really has none."], "caution": "The crystal's structure or ground state is in some doubt; see the notes after the results.", "structure": {"cell": {"a": 7.464, "b": 7.478, "c": 10.488}, "sites": [["La", "4a", 0, 0, 0], ["La", "4c", 0.25, 0.25, 0.25], ["Cr", "4d", 0.25, 0.25, 0.75], ["Sb", "4b", 0, 0, 0.5], ["O", "4e", 0, 0.25, 0.1276], ["O", "4e", 0, 0.25, 0.4263], ["O", "4e", 0, 0.25, 0.8315], ["O", "16j", 0.1956, 0.0454, 0.6248]], "relaxed_in": "r²SCAN+U (U = 1 eV on Cr)", "starting_structure": "a guess, made by putting other elements into another crystal's structure, and relaxing or resizing it with learned potentials"}, "values": {"static_permittivity": 17.0, "electronic_permittivity": 4.24, "ionic_permittivity": 12.7, "refractive_index": 2.06, "principal_refractive_indices": [2.041, 2.051, 2.087], "birefringence": 0.046, "reflectance_below_the_gap": 0.12, "electronic_polarisability_Å3_per_formula_unit": 18.1, "static_permittivity_tensor": [[15.4, 0, 0], [0, 19.7, 0], [0, 0, 15.9]], "electronic_permittivity_tensor": [[4.36, 0, 0], [0, 4.17, 0], [0, 0, 4.21]], "born_charges_e": [{"site": "La1", "mean": 4.12, "tensor": [[3.77, 0, 0], [0, 4.45, 0.12], [0, 0.11, 4.14]]}, {"site": "La2", "mean": 4.16, "tensor": [[4.42, 0, 0.42], [0, 3.92, 0], [0.4, 0, 4.13]]}, {"site": "Cr", "mean": 3.36, "tensor": [[3.37, 0, -0.49], [0, 3.52, 0], [-0.53, 0, 3.2]]}, {"site": "Sb", "mean": 5.01, "tensor": [[5.14, 0, 0], [0, 4.87, -0.38], [0, -0.2, 5.02]]}, {"site": "O1", "mean": -2.83, "tensor": [[-2.97, 0, 0], [0, -2.71, 0], [0, 0, -2.81]]}, {"site": "O2", "mean": -2.38, "tensor": [[-1.87, 0, 0], [0, -3.09, 0], [0, 0, -2.18]]}, {"site": "O3", "mean": -2.46, "tensor": [[-3.19, 0, 0], [0, -2.01, 0], [0, 0, -2.17]]}, {"site": "O4", "mean": -2.25, "tensor": [[-2.17, -0.11, -0.35], [-0.15, -2.24, -0.36], [-0.36, -0.36, -2.33]]}], "infrared_active_frequencies_cm-1": [24, 79, 95, 103, 122, 126, 146, 146, 155, 179, 209, 220, 227, 249, 257, 258, 295, 296, 300, 322, 361, 364, 368, 375, 377, 386, 397, 402, 422, 440, 460, 571, 578, 602, 665], "permittivity_that_each_adds": [0.82, 0.04, 0.53, 1.25, 0.28, 0.55, 0.35, 0.5, 0.88, 0.01, 0.01, 0.56, 0.14, 0.21, 0.37, 0.11, 0.08, 0.01, 0.0, 0.04, 0.0, 0.98, 1.06, 1.76, 1.54, 0.0, 0.06, 0.0, 0.07, 0.02, 0.03, 0.2, 0.09, 0.13, 0.03], "other_optical_frequencies_cm-1": [60, 106, 193, 235, 240, 247, 265, 285, 301, 308, 322, 334, 340, 413, 415, 417, 418, 463, 496, 522, 538, 541, 554, 562, 623, 649, 687, 718], "highest_polar_longitudinal_frequency_cm-1": 700}, "ground_state": {"method": "r²SCAN+U", "program": "dft", "energy_above_hull_meV_per_atom": 30, "magnetic_order": "ferromagnetic", "kind_of_order_is_decided_in_this_method": false}, "notes_on_the_results": {"notes": ["Of the 12.7 that the ions add to the mean permittivity, 1.76 comes from the vibration at 375 cm⁻¹ (kinetic energy 73% O and 14% Sb), 1.54 from that at 377 cm⁻¹ (59% O and 29% Cr) and 1.25 from that at 103 cm⁻¹ (43% Sb, 40% La and 13% O). The lowest vibration that adds 0.1 or more is at 24 cm⁻¹ (98% La), and adds 0.82. The polar vibrations' mean frequency, weighted by what each adds and taken over inverse squares, is 83 cm⁻¹.", "The lowest optical vibration's kinetic energy is 98% La, and the highest one's 100% O.", "The structure's symmetry forbids piezoelectricity.", "For comparison, the crystal was relaxed again and calculated wholly in PBEsol, with a U of 2.8 eV on Cr. Its volume there is 1.2% smaller. Its gap on the k-mesh is then 1.39 eV. That gives a mean electronic permittivity of 5.05 and a static one of 17.5, with the lowest vibration at 28 cm⁻¹. That relaxation, and any run in PBEsol with phonons or Berry phases, count in this record's times, but not in its values.", "The remaining notes are on the crystal's structure and ground state.", "The magnetic order is undecided, since the lowest states are too close to rank with confidence.", "The gap depends on the order: in r²SCAN+U and on the same k-points, another state, with opposed spins and no net moment, has a gap that is 0.15 eV wider."]}, "run_times": {"this_property": ["r²SCAN+U finite-difference Γ-point phonons with their ground state (22 atoms, 4×4×4 k-mesh, spin-polarised): 8.2 min on 16 vCPUs (Intel Xeon).", "r²SCAN+U single point with Berry-phase polarisation, 7 runs (22 atoms, 4×4×4 k-mesh, spin-polarised): 91 s to 2.0 min each on 4 vCPUs (Intel Xeon), summing to 13 min.", "r²SCAN+U single point with Berry-phase polarisation, 17 runs (22 atoms, 4×4×4 k-mesh, spin-polarised): 16 to 61 s each on 16 vCPUs, summing to 9.8 min.", "HSE06 single point (22 atoms, 16 k-points, spin-polarised): 32 s on 16 vCPUs (Intel Xeon).", "HSE06 DFPT permittivity and Born charges with their ground state (22 atoms, 16 k-points, further k-points of its own for the field's response, spin-polarised): 4.8 min on 32 vCPUs (Intel Xeon).", "PBEsol+U single point, 2 runs (22 atoms, spin-polarised): 13 s (3×3×3 k-mesh) and 31 s (5×5×5 k-mesh) on 4 vCPUs (AMD EPYC).", "PBEsol+U relaxation (22 atoms, 3×3×3 k-mesh, spin-polarised, 6 steps): 14 s on 16 vCPUs (AMD EPYC).", "PBEsol+U single point with band energies, 2 runs (22 atoms, 5×5×5 k-mesh, spin-polarised): 20 s (bands at 23 k-points) and 24 s (bands at 55 k-points) on 16 vCPUs (AMD EPYC).", "PBEsol+U DFPT Γ-point phonons, permittivity and Born charges with their ground state (22 atoms, 4×4×4 k-mesh, further k-points of its own for the field's response, spin-polarised): 2.9 min on 16 vCPUs (AMD EPYC).", "Together these used 9.4 vCPU-hours."]}}